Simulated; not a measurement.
{"formula": "Zr3Pd2Al7", "space_group": "R-3m", "property": "relaxed structure and formation energy", "method": {"name": "r²SCAN", "program": "dft", "known_error": "On alloys and other crystals with few anions or none in our tests, it missed measured formation enthalpies by 0.05 eV per atom and volumes by 1.5% on average. Its competing phases and elements may have used any of our builds. Put on one zero, their energies agreed within 0.13 meV per atom in nine of ten, but about one magnetic run in fifty ended in another state."}, "notes": ["A learned potential took the relaxation's first steps, and DFT finished it. No distortion of lower symmetry was looked for, except any that an order of spins or orbitals brings, so the crystal may be unstable against one.", "The hull is built from a list of measured and predicted phases of these elements, in the same method. Most of those were relaxed by a learned potential and then loosely by DFT, which in a few left the potential's cell as it was.", "In our tests the cohesive energies of 22 transition metals missed by 0.4 eV per atom on average, and a compound carries its elements' errors in proportion.", "The states at the Fermi level are averaged over about 0.1 eV.", "A label such as Zr1 counts that element's sites, in the structure's order.", "The formation energy is relative to ω-Zr (lower in r²SCAN than its usual form), fcc Pd (ferromagnetic in r²SCAN, unlike the real metal; the moments lower that metal by about 10 meV per Pd atom) and fcc Al.", "Our list of phases has no other structure of this formula, so none was compared."], "values": {"formation_energy_eV_per_atom": -0.725, "energy_above_hull_meV_per_atom": 16, "cohesive_energy_eV_per_atom": 4.93, "band_gap_eV": 0.0, "states_at_fermi_level_per_eV_per_atom": 0.27, "unenhanced_sommerfeld_coefficient_mJ_per_K2_per_mol_of_atoms": 0.64, "density_g_per_cm3": 5.53, "volume_Å3_per_atom": 16.9, "magnetic_order": "none", "dimensions_of_bonding": 3, "is_polar": false, "nearest_neighbours_Å": {"Pd–Al": 2.56, "Al–Al": 2.6, "Zr–Pd": 3.06, "Zr–Al": 3.07}, "neighbours": {"Zr1": "6 Pd at 3.06 Å, 12 Al at 3.36 Å and 2 Zr at 3.60 Å", "Zr2": "12 Al (9 at 3.07 and 3 at 3.11 Å) and 4 Zr (3 at 3.26 and 1 at 3.60 Å)", "Pd": "6 Al (3 at 2.56 and 3 at 2.57 Å), 3 Zr at 3.06 Å and 3 Pd at 3.06 Å", "Al1": "6 Al at 2.62 Å and 6 Zr at 3.11 Å [icosahedron]", "Al2": "2 Pd at 2.56 and 2.57 Å, 5 Al (2 at 2.60, 1 at 2.62 and 2 at 2.70 Å) and 5 Zr (3 at 3.07 and 2 at 3.36 Å) [icosahedron]"}, "lowest_mixture_of_other_formulas": [{"formula": "Zr6Pd7Al16", "space_group": "Fm-3m", "share_of_atoms": 0.659, "formation_energy_eV_per_atom": -0.799, "structure_is_from": "the Materials Project"}, {"formula": "ZrAl2", "space_group": "P6_3/mmc", "share_of_atoms": 0.295, "formation_energy_eV_per_atom": -0.607, "structure_is_from": "the Materials Project"}, {"formula": "Zr2PdAl3", "space_group": "P6_3/mmc", "share_of_atoms": 0.045, "formation_energy_eV_per_atom": -0.757, "structure_is_by_analogy": true}], "energy_above_that_mixture_meV_per_atom": 16}, "structure": {"cell": {"a": 5.3, "c": 25.006}, "sites": [["Zr", "3a", 0, 0, 0], ["Zr", "6c", 0, 0, 0.144], ["Pd", "6c", 0, 0, 0.3345], ["Al", "3b", 0, 0, 0.5], ["Al", "18h", 0.1635, 0.8365, 0.2511]], "relaxed_in": "r²SCAN", "before_relaxation": {"source": "a calculated one from the Alexandria database", "space_group": "R-3m", "cell": {"a": 5.33, "c": 25.086}, "sites": [["Zr", "3a", 0, 0, 0], ["Zr", "6c", 0, 0, 0.1439], ["Pd", "6c", 0, 0, 0.3347], ["Al", "3b", 0, 0, 0.5], ["Al", "18h", 0.1633, 0.8367, 0.2507]]}}, "notes_on_the_results": {"notes": ["The relaxed crystal is itself among the listed phases, one from Alexandria.", "No lower state came from starting with parallel spins."]}, "run_times": {"relaxation_and_ground_state": ["The learned potential PET-MAD, first guess at the structure, which DFT may not use (12 atoms): 15 s on 4 vCPUs (AMD EPYC).", "r²SCAN single point, 5 runs (12 atoms): from 9 s (49 k-points, spin-polarised) to 16 s (500 k-points) on 4 vCPUs (AMD EPYC), summing to 63 s.", "r²SCAN relaxation (12 atoms, 196 k-points, 5 steps): 8 s on 16 vCPUs (AMD EPYC).", "r²SCAN single point with band energies (12 atoms, 256 k-points, bands at 150 k-points): 8 s on 16 vCPUs (AMD EPYC).", "Together these used 9.5 vCPU-minutes."]}}